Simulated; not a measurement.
{"material": "amorphous SiO₂/largely crystalline HfO₂ with an oxide layer of Zr, at 10.9×10¹⁴ cations/cm²", "family": "thinner and thicker dipole layers between amorphous silica and largely crystalline hafnia", "design": {"dopant": "Zr", "codopant": null, "share": 50, "cations": 12}, "added_cations_1e14_per_cm2": {"Zr": 10.88}, "method": "Learned potentials made this structure. NEP89 quenched the two films, and PET-MAD relaxed them, and then, with every mass set to 25 u, melted the middle of the stack at 5000 K, held it at 3200 K for 4.5 ps, cooled it to 1400 K in 9 ps and then to 100 K, and relaxed it. r²SCAN at 500 eV (PAW, Γ point, dipole correction) then relaxed it for up to 12 steps, towards 0.12 eV/Å. Atoms tagged 0 stayed where the potentials put them, and those tagged 2 moved as one body. The undoped stacks' and crystalline oxides' values were calculated beforehand in the DFT code, with the same PAW files. A threshold shift is the vacuum step of a blank, which is the same stack with a layer of HfO₂, less this stack's. The blank's layer has as many cations as this one. What HSE06 adds to the blank is taken from a blank with eight. No cell was tested for whether bonds still join the silica to the hafnia.", "check_against_measurements": "At this dose the method failed its check. With La, Al and Y, mean shifts from the blank were 0.37 V off, where predicting no shift gives 0.29, though the three came out in the measured order. From the stack with no layer, which wasn't the check's zero, they were 0.20 V off. The measured values were interpolated or scaled from other doses, and the other elements and quantities are unchecked at this one. No measured shift was compared for Zr.", "limits": "There is no silicon channel, gate metal or fixed charge, and the layer was put at the interface by hand. The potentials have no explicit long-range electrostatics. PET-MAD's energies favour large dipoles more than r²SCAN's do, so it probably exaggerates differences between layers. The slab's free faces can set its gap. The melt's height is fixed by an assumed volume for each oxide, which the added thickness mostly repeats.", "note": "This is one small glass. Its step scatters from glass to glass by 0.6 to 1.2 V, depending on the layer, so only the mean of many is a prediction. A state's shares are as the DFT code divides it among the atoms, and another division would give other shares.", "zero_of_the_shifts": "The blank only adds HfO₂ to HfO₂, which should shift nothing, yet its vacuum step lies 0.41 ± 0.05 V from that of the stack with no layer, for an unknown cause. So the zero of these shifts is unsure by about that much, and those from the blank were mostly more negative than the measured ones. This layer's mean shift is negative from the blank and positive from the stack with no layer, so the calculation doesn't show which way it moves a threshold.", "threshold_shift_of_all_cells_V": {"mean": -0.118, "standard_error": 0.066, "cells": 128, "mean_from_the_stack_with_no_layer": 0.292}, "r2SCAN": {"vacuum_step_hafnia_less_silica_eV": -1.136, "slab_gap_eV": 3.781, "highest_filled_state_shares": {"O": 0.95, "Si": 0.0, "Hf": 0.05, "Zr": 0.0}, "lowest_empty_state_shares": {"O": 0.34, "Si": 0.0, "Hf": 0.11, "Zr": 0.54}, "threshold_shift_V": -0.415, "largest_force_left_eV_per_angstrom": 0.072, "dopants": {"Zr": {"effective_coordination_number": 5.22, "oxygen_bond_angstrom": 2.086, "share_of_its_oxygens_on_Si": 0.4, "share_of_its_oxygens_on_Hf": 0.47}}, "Si_O_Si_bridges": 39, "oxygens_on_one_Si": 19, "O_O_bonds": 0}, "structure_from_the_learned_potentials": {"cell_angstrom": [10.5, 10.5, 31.0], "elements": "O Si Si O O O Si O O O O Si O Si Si O Si Si O O O Si Si O O O O O O O O O Si O O O Si Si O O O Si O O O O Si O Si O Si O O O O Si O O Si Si O O Si Si O O Si O Si O O O Hf O O Hf O O Hf O O O Hf Hf Hf O O Hf O O Hf O O Hf O O O Hf O O O O O O Hf Hf O O O O O O O O O O O Hf Hf O O O O O O Hf Hf O O Hf O O Hf Hf Hf O O O O Hf O Hf Hf Hf O Zr O Zr Zr O O O Zr O O O O O Zr O O O O Zr Zr O O O O Zr O Zr O O Zr O O Zr Zr O", "tags": "110111100111101011111011101101111001010000000011000001100111110010010000122122112221122122111222111111122111211212221221112122122211222221111221111111111111111111111111111111111111", "positions_angstrom": [[1.538, 2.426, 9.597], [1.732, 7.941, 9.55], [0.545, 3.571, 9.058], [0.881, 2.817, 12.254], [0.025, 4.436, 10.243], [8.992, 3.163, 14.88], [7.096, 7.342, 18.414], [4.433, 6.752, 5.471], [5.133, 9.379, 5.967], [9.265, 9.541, 10.892], [4.875, 5.591, 9.682], [10.275, 8.556, 11.643], [3.858, 9.68, 12.544], [8.955, 9.348, 7.107], [4.905, 6.725, 13.581], [5.259, 4.156, 5.527], [4.073, 0.494, 15.495], [5.33, 9.059, 12.09], [1.074, 9.157, 12.448], [5.282, 1.678, 10.589], [8.705, 6.407, 9.934], [8.358, 6.497, 8.361], [2.47, 9.728, 11.754], [6.487, 6.489, 17.153], [2.142, 0.742, 11.402], [4.256, 7.725, 7.908], [0.442, 7.607, 10.49], [8.762, 4.118, 12.522], [6.817, 6.023, 8.284], [2.71, 10.031, 15.589], [4.693, 0.086, 17.038], [8.896, 5.942, 14.714], [5.924, 0.46, 9.723], [9.848, 2.943, 8.083], [9.446, 10.3, 8.321], [5.001, 7.461, 12.133], [4.066, 5.213, 5.905], [1.06, 1.823, 11.002], [5.896, 3.523, 7.937], [5.955, 1.586, 6.012], [10.474, 4.151, 5.794], [6.244, 3.152, 6.391], [1.408, 8.662, 8.144], [2.59, 8.597, 5.904], [10.284, 9.016, 6.182], [8.441, 7.936, 7.681], [5.406, 3.142, 11.377], [9.966, 1.368, 10.711], [6.064, 0.06, 6.625], [7.864, 3.404, 6.204], [1.165, 8.214, 6.611], [2.559, 4.74, 5.457], [1.379, 4.453, 7.96], [7.536, 0.739, 9.761], [5.213, 0.241, 14.415], [1.242, 4.994, 6.409], [0.971, 6.608, 6.44], [2.452, 6.521, 9.422], [6.828, 0.011, 14.44], [9.057, 0.252, 9.838], [5.638, 9.597, 10.584], [6.493, 3.949, 10.386], [9.262, 3.897, 6.869], [3.867, 6.323, 8.698], [2.675, 8.948, 10.362], [5.434, 0.229, 8.125], [4.122, 8.143, 6.31], [9.323, 7.583, 12.52], [6.134, 4.733, 8.998], [9.126, 5.378, 7.511], [7.634, 10.082, 6.468], [3.843, 5.244, 7.504], [2.781, 3.229, 16.644], [5.542, 7.735, 23.726], [5.541, 10.458, 23.533], [3.128, 2.744, 20.228], [9.042, 7.735, 23.725], [7.294, 5.249, 25.488], [0.211, 1.071, 18.354], [6.207, 3.419, 20.939], [9.044, 10.458, 23.533], [0.291, 2.808, 25.538], [9.042, 3.956, 25.114], [7.748, 2.562, 20.107], [5.492, 5.161, 21.394], [3.791, 5.249, 25.488], [9.04, 2.484, 23.725], [3.168, 6.872, 16.073], [3.791, 8.057, 25.54], [7.291, 2.807, 25.543], [9.271, 10.191, 21.482], [1.436, 3.925, 20.171], [4.986, 5.729, 19.434], [9.043, 9.205, 25.116], [0.292, 8.057, 25.539], [0.293, 10.5, 25.49], [8.987, 4.207, 20.534], [10.292, 4.479, 18.834], [1.251, 6.611, 15.783], [7.326, 1.047, 18.531], [7.072, 6.342, 21.97], [7.064, 1.019, 15.918], [0.355, 0.937, 21.884], [0.291, 5.25, 25.488], [2.042, 3.955, 25.114], [8.863, 6.181, 21.127], [0.78, 9.029, 20.799], [9.48, 2.569, 18.709], [7.292, 10.498, 25.49], [3.887, 6.728, 21.717], [7.562, 6.278, 19.491], [9.044, 5.209, 23.53], [3.883, 5.078, 16.58], [2.043, 10.458, 23.533], [5.542, 5.209, 23.532], [5.542, 2.484, 23.727], [7.846, 1.098, 21.502], [5.542, 3.956, 25.115], [7.291, 6.62, 24.014], [3.514, 1.379, 21.708], [1.194, 4.25, 17.389], [0.293, 6.328, 21.914], [2.042, 2.483, 23.725], [3.643, 4.19, 21.478], [3.792, 2.808, 25.54], [3.792, 1.369, 24.016], [3.998, 7.526, 19.674], [7.292, 8.057, 25.542], [2.041, 5.209, 23.531], [2.042, 9.205, 25.115], [8.848, 8.296, 20.837], [1.943, 1.031, 19.614], [0.291, 6.619, 24.013], [5.543, 9.205, 25.116], [0.29, 1.369, 24.015], [2.042, 7.735, 23.723], [3.792, 10.499, 25.491], [0.294, 0.978, 14.011], [7.022, 3.493, 18.37], [2.097, 10.42, 21.404], [9.739, 0.943, 16.605], [7.291, 1.369, 24.016], [3.791, 6.62, 24.014], [2.061, 5.573, 21.316], [6.156, 3.282, 12.84], [5.667, 4.741, 17.661], [10.114, 6.407, 19.305], [8.089, 2.581, 16.805], [9.719, 5.599, 11.528], [7.19, 9.196, 15.47], [1.682, 3.863, 14.863], [9.249, 4.551, 17.082], [0.082, 5.0, 15.591], [3.363, 8.051, 17.683], [0.962, 5.557, 12.63], [6.476, 6.285, 13.881], [8.269, 8.442, 17.971], [6.61, 3.857, 15.9], [2.396, 4.273, 12.932], [5.898, 8.442, 18.789], [3.823, 5.532, 13.68], [9.845, 8.795, 14.98], [3.747, 2.056, 15.376], [6.796, 10.058, 17.459], [7.286, 4.39, 14.065], [3.86, 3.598, 11.649], [6.63, 9.253, 13.092], [7.934, 0.856, 13.541], [1.905, 1.41, 17.184], [10.195, 8.405, 19.194], [4.402, 7.7, 14.784], [2.901, 10.078, 18.014], [2.251, 6.67, 19.684], [3.942, 3.114, 18.416], [0.53, 10.275, 15.476], [9.556, 10.441, 19.485], [3.417, 9.477, 19.941], [8.268, 7.795, 14.325], [9.422, 2.12, 13.19], [0.89, 9.528, 17.782]]}, "structure_after_r2SCAN": {"cell_angstrom": [10.5, 10.5, 31.0], "elements": "O Si Si O O O Si O O O O Si O Si Si O Si Si O O O Si Si O O O O O O O O O Si O O O Si Si O O O Si O O O O Si O Si O Si O O O O Si O O Si Si O O Si Si O O Si O Si O O O Hf O O Hf O O Hf O O O Hf Hf Hf O O Hf O O Hf O O Hf O O O Hf O O O O O O Hf Hf O O O O O O O O O O O Hf Hf O O O O O O Hf Hf O O Hf O O Hf Hf Hf O O O O Hf O Hf Hf Hf O Zr O Zr Zr O O O Zr O O O O O Zr O O O O Zr Zr O O O O Zr O Zr O O Zr O O Zr Zr O", "tags": "110111100111101011111011101101111001010000000011000001100111110010010000122122112221122122111222111111122111211212221221112122122211222221111221111111111111111111111111111111111111", "positions_angstrom": [[1.553, 2.435, 9.586], [1.732, 7.94, 9.541], [0.545, 3.571, 9.058], [0.871, 2.83, 12.215], [-0.008, 4.427, 10.231], [8.952, 3.174, 14.814], [7.024, 7.392, 18.282], [4.433, 6.752, 5.471], [5.133, 9.379, 5.967], [9.265, 9.563, 10.884], [4.88, 5.597, 9.681], [10.274, 8.568, 11.622], [3.866, 9.674, 12.499], [8.955, 9.348, 7.107], [4.877, 6.739, 13.509], [5.259, 4.156, 5.527], [4.033, 0.519, 15.367], [5.326, 9.046, 12.031], [1.079, 9.148, 12.432], [5.269, 1.666, 10.575], [8.692, 6.427, 9.933], [8.358, 6.497, 8.361], [2.47, 9.726, 11.734], [6.413, 6.555, 17.008], [2.134, 0.741, 11.396], [4.256, 7.725, 7.908], [0.431, 7.622, 10.465], [8.734, 4.123, 12.464], [6.817, 6.023, 8.284], [2.675, 10.056, 15.443], [4.632, 0.127, 16.919], [8.862, 5.954, 14.624], [5.926, 0.463, 9.706], [9.848, 2.943, 8.083], [9.446, 10.3, 8.321], [4.976, 7.453, 12.05], [4.066, 5.213, 5.905], [1.065, 1.824, 10.981], [5.896, 3.523, 7.937], [5.955, 1.586, 6.012], [10.474, 4.151, 5.794], [6.244, 3.152, 6.391], [1.408, 8.662, 8.144], [2.59, 8.597, 5.904], [10.284, 9.016, 6.182], [8.441, 7.936, 7.681], [5.387, 3.131, 11.348], [9.972, 1.382, 10.672], [6.064, 0.06, 6.625], [7.864, 3.404, 6.204], [1.165, 8.214, 6.611], [2.559, 4.74, 5.457], [1.379, 4.453, 7.96], [7.535, 0.759, 9.752], [5.193, 0.272, 14.304], [1.242, 4.994, 6.409], [0.971, 6.608, 6.44], [2.453, 6.52, 9.42], [6.806, 0.042, 14.351], [9.052, 0.266, 9.826], [5.653, 9.588, 10.539], [6.488, 3.94, 10.377], [9.262, 3.897, 6.869], [3.867, 6.323, 8.698], [2.671, 8.955, 10.341], [5.434, 0.229, 8.125], [4.122, 8.143, 6.31], [9.32, 7.593, 12.485], [6.134, 4.733, 8.998], [9.126, 5.378, 7.511], [7.634, 10.082, 6.468], [3.843, 5.244, 7.504], [2.715, 3.231, 16.529], [5.427, 7.833, 23.568], [5.425, 10.556, 23.375], [3.052, 2.815, 20.107], [8.926, 7.833, 23.567], [7.178, 5.347, 25.329], [0.135, 1.124, 18.25], [6.087, 3.486, 20.812], [8.929, 10.556, 23.375], [0.176, 2.906, 25.379], [8.926, 4.054, 24.956], [7.64, 2.638, 19.996], [5.393, 5.238, 21.255], [3.675, 5.347, 25.33], [8.924, 2.582, 23.567], [3.114, 6.892, 15.955], [3.675, 8.155, 25.382], [7.176, 2.905, 25.385], [9.159, 10.249, 21.329], [1.35, 3.988, 20.047], [4.901, 5.797, 19.289], [8.928, 9.303, 24.958], [0.177, 8.155, 25.381], [0.177, 10.598, 25.332], [8.891, 4.257, 20.42], [10.2, 4.513, 18.736], [1.202, 6.592, 15.698], [7.248, 1.108, 18.407], [6.961, 6.434, 21.813], [7.019, 1.061, 15.804], [0.242, 1.006, 21.713], [0.175, 5.348, 25.33], [1.927, 4.053, 24.956], [8.761, 6.24, 20.995], [0.7, 9.098, 20.659], [9.387, 2.602, 18.621], [7.176, 10.596, 25.332], [3.782, 6.812, 21.573], [7.476, 6.31, 19.346], [8.928, 5.307, 23.372], [3.798, 5.106, 16.495], [1.927, 10.556, 23.375], [5.427, 5.307, 23.373], [5.427, 2.582, 23.569], [7.727, 1.147, 21.356], [5.427, 4.054, 24.956], [7.176, 6.718, 23.856], [3.41, 1.454, 21.58], [1.09, 4.18, 17.281], [0.193, 6.404, 21.764], [1.927, 2.582, 23.567], [3.549, 4.278, 21.337], [3.676, 2.906, 25.382], [3.676, 1.467, 23.858], [3.906, 7.587, 19.538], [7.177, 8.155, 25.383], [1.925, 5.307, 23.373], [1.927, 9.303, 24.957], [8.771, 8.342, 20.69], [1.876, 1.106, 19.471], [0.175, 6.717, 23.855], [5.427, 9.304, 24.958], [0.175, 1.467, 23.856], [1.926, 7.834, 23.565], [3.676, 10.597, 25.333], [0.248, 0.98, 13.92], [6.937, 3.547, 18.271], [1.996, 10.492, 21.263], [9.685, 0.987, 16.507], [7.175, 1.468, 23.858], [3.676, 6.718, 23.855], [1.956, 5.644, 21.173], [6.127, 3.265, 12.811], [5.606, 4.807, 17.539], [10.022, 6.44, 19.176], [8.022, 2.613, 16.731], [9.697, 5.612, 11.513], [7.161, 9.238, 15.396], [1.637, 3.869, 14.77], [9.162, 4.595, 16.989], [0.022, 4.989, 15.509], [3.309, 8.088, 17.548], [0.96, 5.583, 12.564], [6.44, 6.296, 13.805], [8.21, 8.474, 17.848], [6.555, 3.893, 15.816], [2.378, 4.282, 12.872], [5.834, 8.495, 18.668], [3.794, 5.549, 13.631], [9.8, 8.825, 14.912], [3.701, 2.083, 15.245], [6.744, 10.097, 17.351], [7.252, 4.411, 13.996], [3.845, 3.601, 11.595], [6.624, 9.235, 13.033], [7.902, 0.866, 13.43], [1.826, 1.405, 17.021], [10.129, 8.44, 19.06], [4.37, 7.735, 14.689], [2.844, 10.126, 17.888], [2.152, 6.742, 19.54], [3.865, 3.125, 18.296], [0.5, 10.3, 15.403], [9.46, 10.466, 19.332], [3.339, 9.538, 19.812], [8.231, 7.817, 14.268], [9.392, 2.138, 13.117], [0.837, 9.57, 17.66]]}, "run_times": ["melt and quench of 2 cells with the learned potential PET-MAD, 64 runs (180 atoms): 3,702 to 5,894 s each on 4 vCPUs (AMD EPYC, Intel Xeon).", "r²SCAN relaxation, 128 runs (180 atoms): 91 to 1,520 s each on 16 vCPUs (AMD EPYC, Intel Xeon).", "HSE06 single point, 4 runs (180 atoms): 464 to 622 s each on 16 vCPUs (AMD EPYC)."]}